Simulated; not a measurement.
{"property": "migration barrier of a dopant or an impurity", "host": "Y2O3", "host_structure": "bixbyite", "guest": "Na", "defect": "interstitial Na", "charge": 1, "unpaired_electrons": 0, "choice_of_charge": "Only this charge was tried. It needn't be the stable one at a given Fermi level.", "definition": "The highest point of the lowest path that was found on which the guest can travel without end in at least one direction, counted from the defect's lowest form (a form is a relaxed local minimum), at a fixed charge and spin. As for diffusion in equilibrium, the path needn't pass through that form, though a guest that starts there has to get out of it first. The guest may take a host atom's site while that atom stays beside it (within 3.3 Å for the lowest form, unless the path has a lower one, and about 4.7 Å on the way, or 0.3 Å more in the larger cell). It leaves out the energy to form the defect, and any trapping at others.", "method": "Plane-wave PAW DFT in our DFT code, on the host's r²SCAN lattice, with the supercell fixed and all atoms free. Forms were relaxed from many starts and joined by climbing-image elastic bands, in r²SCAN at 420 eV, in 80 sites with one mean-value k-point. The search then went on from its low forms and hops in 320 sites with the Γ point. In all it took 78 relaxations and 19 bands in r²SCAN. r²SCAN's barrier is from single points on the deciding structures, at 520 eV with one mean-value k-point. HSE06's adds to each of those the change from r²SCAN to HSE06 in the 80-site cell, where both relaxed the forms and the bands. HSE06 had no search of its own. The barrier has no spin polarisation. Single points at 420 eV, with the searches' k-points, then tested the lowest form and the highest saddle against r²SCAN's triplet and, if that lay under 2.5 eV above, against a start with opposite spins. Warnings about magnetism can come from those. A charged cell has a uniform background, and no correction, which would nearly cancel in a barrier. There is no zero-point, thermal, spin–orbit or added dispersion term.", "known_errors": "Against measured barriers of interstitials, r²SCAN missed 13 in covalent semiconductors, mostly silicon, by 0.11 eV on average (at worst 0.75 too low); 5 of H, Li and He in TiO₂, SnO₂ and In₂O₃ by 0.42 eV on average (at worst 1.15 too low); and 10 loosely measured ones, most in nitrides, by 0.43 eV on average (at worst 1.15 too low). HSE06 did about as well. None was of a halogen or in HfO₂, ZrO₂ or Al₂O₃, and a measured barrier can include trapping or be along a harder direction. The search can miss a lower form or path. A second one, with other random starts and twice the effort, moved 3 of 97 barriers by over 0.1 eV. VASP, on the same structures, came within 0.02 eV of 18 r²SCAN barriers of closed-shell defects in hosts with a gap, on average, and 0.11 at worst.", "migration_barrier_eV": {"r2SCAN": 1.11, "HSE06": 1.08}, "r2SCAN_barrier_is_for_travel": "in all three dimensions", "directions": {"about": "These are r²SCAN's as relaxed, and those by extent count from form A. Directions and planes are in the conventional cell, and stand for their equivalents, which together may span more dimensions than one path does. All but the lowest had a lighter search, and so are upper bounds.", "r2SCAN_barriers_by_extent_of_travel_eV": {"in all three dimensions": 1.11}}, "path": {"about": "Structures and energies here are r²SCAN's as relaxed, before the final single points, and energies count from form A. A letter stands for all of a form's copies by symmetry, and a hop may be taken either way. Up to five of the lowest forms are listed, with those on the path. Other atoms than those named may lie well off their sites.", "forms": {"A": {"r2SCAN_energy_eV": 0.0, "is": "Na between the sites. Nearest to the guest are 6 O at 2.31 Å and at least 6 Y at 2.80 Å."}, "B": {"r2SCAN_energy_eV": 0.08, "is": "Na between the sites. Nearest to the guest are 6 O at 2.33 to 2.40 Å and 4 Y at 2.65 to 2.67 Å."}, "C": {"r2SCAN_energy_eV": 0.4, "is": "Na between the sites. Nearest to the guest are 4 O at 2.08 to 2.23 Å, 1 Y at 2.56 Å and 2 O at 2.59 Å."}}, "hops": [{"hop": 1, "between": ["A", "B"], "largest_moves": "Na by 2.3 Å", "r2SCAN_energies_along_it_eV": [0.0, 0.35, 0.83, 0.61, 0.24, 0.08]}, {"hop": 2, "between": ["C", "B"], "largest_moves": "Na by 2.3 Å", "r2SCAN_energies_along_it_eV": [0.4, 0.71, 1.11, 0.87, 0.33, 0.08], "is_the_highest": true}], "a_sequence_of_hops_that_repeats": [1, 2, 2, 1], "at_the_highest_saddle": "Nearest to the guest are 3 O at 2.02 to 2.07 Å."}, "r2SCAN_as_relaxed_by_sites_in_the_supercell_eV": {"80": 1.14, "320": 1.11, "80, for the larger cell's form and saddle": 1.14}, "structures": {"about": "The cells are the host's r²SCAN ones. The atoms are those within 4.5 Å of the guest, in Å from it, as r²SCAN relaxed them. The saddle needn't lie beside the lowest form.", "space_group": "Ia-3 (206)", "conventional_cell_ang": [[10.609, 0.0, 0.0], [0.0, 10.609, 0.0], [0.0, 0.0, 10.609]], "supercell_ang": [[-10.609, 10.609, 10.609], [10.609, -10.609, 10.609], [10.609, 10.609, -10.609]], "lowest_form": ["Na 0.00 0.00 0.00", "O 1.56 1.27 1.12", "O -1.12 1.56 -1.27", "O 1.27 -1.12 -1.56", "O -1.27 1.12 1.56", "O 1.12 -1.56 1.27", "O -1.56 -1.27 -1.12", "Y 0.35 0.02 2.78", "Y 2.78 -0.36 0.02", "Y -0.02 2.78 0.36", "Y -0.36 -0.02 -2.78", "Y 0.02 -2.78 -0.36", "Y -2.78 0.35 -0.02", "O 3.71 1.27 -1.15", "O 1.15 3.71 -1.27", "O -1.27 -1.15 3.71", "O 1.27 1.15 -3.71", "O -1.15 -3.71 1.27", "O -3.72 -1.27 1.15"], "highest_saddle": ["Na 0.00 0.00 0.00", "O 0.85 0.56 1.74", "O 0.84 -1.80 -0.45", "O -1.71 0.71 -0.93", "Y -0.70 -1.05 -2.27", "Y -0.78 2.37 0.75", "Y 2.57 -0.66 0.68", "O -2.09 1.02 1.97", "Y -2.96 -0.59 0.58", "O -2.08 -2.18 -0.82", "O -1.61 -1.84 2.03", "O 0.82 3.04 -0.71", "O 0.42 0.63 -3.19", "Y -0.59 -0.25 3.29", "Y -0.60 -3.29 0.58", "O 3.20 0.98 -0.75", "Y 2.03 2.03 -2.37", "O 0.45 3.47 2.16", "O 0.85 -2.25 -3.34", "Y 2.07 2.04 2.93", "O -2.04 3.63 -0.45", "Y 2.07 -3.27 -1.70", "O 3.71 -1.90 -0.86", "Y -3.30 2.07 -1.73", "O 3.72 0.65 2.12", "O 3.27 -2.26 2.02"]}, "warnings_in_any_run_including_those_set_aside": {"cutoff_below_recommended": "The cutoff of 420 eV is below the recommended 500 eV.", "neb_end_point": "The first end point is at least 0.241 eV higher than another geometry on the same side of the energy maximum, so the barrier from this end point is underestimated.", "lost_moment": "An atom or the cell lost its initial magnetic moment."}, "run_times": ["a first look at one charge, with several r²SCAN relaxations side by side, in our DFT code (81 atoms): 109 s on 16 vCPUs (AMD EPYC).", "a stretch of the search, which is many r²SCAN relaxations and elastic bands, in our DFT code, 3 runs (81 to 321 atoms): 233 to 1,926 s each on 16 vCPUs (AMD EPYC).", "r²SCAN single point, in our DFT code, 2 runs (81 atoms): 18 to 23 s each on 16 vCPUs (AMD EPYC).", "r²SCAN single point, at the higher cutoff and on the finer mesh, in our DFT code, 3 runs (321 atoms): 167 to 194 s each on 16 vCPUs (AMD EPYC).", "relaxations in r²SCAN and then in HSE06, in our DFT code, 2 runs (81 atoms): 76 to 91 s each on 16 vCPUs (AMD EPYC).", "elastic bands in r²SCAN and then in HSE06, with their ends' relaxations, in our DFT code (81 atoms): 303 s on 16 vCPUs (AMD EPYC).", "HSE06 single point, in our DFT code (81 atoms): 49 s on 16 vCPUs (AMD EPYC).", "r²SCAN single points that test a closed shell against spin-polarised states, in our DFT code, 3 runs (81 to 321 atoms): 54 to 377 s each on 16 vCPUs (AMD EPYC)."]}